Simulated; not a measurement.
{"step": "TiI2* + H* → TiI* + HI*", "face": "TiN(100)", "about": "Part of a network of reactions for the thermal atomic layer deposition of TiN on itself. The slab was cut from the crystal at rev-vdW-DF2's lattice (a = 4.230 Å), and is 6.4 Å thick, with its lowest 50% of atoms held and N and Ti outermost. In rev-vdW-DF2 it had the lowest surface energy of 6 endings with the film's own formula, of 6 low-index faces that aren't polar, each in its smallest cell. In rev-vdW-DF2's tests of this slab with Cl, CO and an adatom, a finer k-mesh than the energies' moved an energy of adsorption by up to 0.03 eV (1.4%), a wider cell (where the site was the same) by 0.010 eV (0.5%), and more held layers by 0.12 eV (6.2%), where the percentages are of those energies' mean size. Its low work function can bring the program's warning of density in the vacuum, but 7.5 Å more vacuum moved the energies of NH₃, NH₂ and Br by under 0.001 eV (0.1% of their binding). Vibrations are taken on a rigid slab, so by the reduced mass the stretch of a bond to one of its N, other than H's, can be a quarter or more too low.", "method": "Plane-wave PAW DFT in our DFT code. rev-vdW-DF2 made the structures and vibrations, from starts that learned potentials proposed, and r²SCAN+rVV10, optB88-vdW and RPBE are single points on those structures. optB88-vdW is close kin to rev-vdW-DF2, so their agreement shows little, and RPBE has no dispersion, so it binds large fragments too weakly. A star marks what is adsorbed. Each fragment is alone in its cell on a clean face, where a film that grows is crowded and rough. Energies are electronic, with no zero-point energy unless they say so. The slab is Ti48N48, with its lowest 48 atoms held, in a cell of 1.07 nm² by 22.5 Å, with a dipole correction. Its k-mesh is 2×2 shifted for structures and 3×3 for energies, which are extrapolated from a Gaussian smearing of 0.2 eV. Each energy had a search for lower electronic states. rev-vdW-DF2's also tested for a magnet, and the other methods have spin only where it found one. Wavenumbers are with the slab held still, so by the reduced mass the stretch of a bond to one of its atoms is too low, by up to about half where that atom is much the lighter. Reactants and products are each at their lowest found, and apart, from runs that aren't among those timed here. Atoms count as bonded within 1.22 times the sum of their covalent radii plus 0.1 Å, and hollows of different stacking aren't told apart.", "search": "The learned potential PET-MAD began 36 scans and 80 guesses with the bonds half made, and refined the lowest, which it also tried at 24 other places. Another learned potential climbed from 32 copies of the lowest tops. DFT tried 3 of the lowest paths, and a lower one may exist. Moves between sites and conformers are taken to be faster than the step. One calculator jumped between all these structures, which is the likely cause of any warning on its trajectory's energy.", "known_errors": ["Against 15 barriers of small molecules on Ru, Rh, Ir and NiAl, derived from measurements (three are those of functionals that match molecular beams, one of them RPBE), the mean absolute error was 0.41 eV (46% of the mean size) in rev-vdW-DF2, 0.50 (55%) in r²SCAN+rVV10, 0.35 (39%) in optB88-vdW and 0.16 (18%) in RPBE. On average rev-vdW-DF2 put the 7 from the gas 0.56 eV (77%) too low, the 5 splittings on the surface 0.29 eV (31%) too low and the 3 recombinations 0.28 eV (22%) too high. In rev-vdW-DF2, 29 differences between them of over 0.2 eV (0.87 on average) were 58% off, and 86% had the right sign. So rev-vdW-DF2 missed our pass mark (0.2 eV and 25%, with differences under 50% off and 85% right in sign). RPBE met it. Trends between faces are barely tested. No measured case had a halogen, a precursor or a large ligand, or was on Mo or a silicide.", "In all 26 whole reactions that were checked against tabulated enthalpies (of metal halides, carbonyls and RuO₄), all four methods put the way from the gaseous precursor to the film too far uphill, by a mean 1.6 to 1.9 eV a molecule (47% to 57% of the mean size). Their spread doesn't show this error, and how it's shared among the steps is unknown.", "A random 162 steps were searched again on PET-MAD alone, about three times as hard and from another seed. In rev-vdW-DF2 its top was over 0.1 eV lower (about 14% of a typical barrier) in 24, and that much higher in 11. Only 10 of the lower ones were converged saddles that lead to the products, and those were at most 0.5 eV lower.", "As a test of the program alone, VASP made r²SCAN+rVV10 single points on the same structures for 1099 steps of smaller fragments without spin. Its barriers differed from our DFT code's by a mean 0.004 eV (0.6% of their mean size), and by at most 0.03."], "outcome": "The top is a saddle that was converged on DFT's forces, with a negative curvature along its mode. DFT relaxations from its two sides gave the structures before and after it. Those could stop at 0.05 eV/Å, so either may be a shelf and no true minimum. The saddle's mode hardly changes the reacting Ti–I or I–H distance, so it's mainly another motion, such as a turn, a slide or an approach to the slab.", "top_above_the_reactants_eV": {"rev-vdW-DF2": 2.38, "r²SCAN+rVV10": 2.75, "optB88-vdW": 2.47, "RPBE": 2.43, "range": "0.37 eV, 15% of their mean size (0.37 eV without RPBE)"}, "reaction_energy_eV": {"rev-vdW-DF2": 2.41, "r²SCAN+rVV10": 2.62, "optB88-vdW": 2.49, "RPBE": 2.28, "range": "0.34 eV, 14% of their mean size (0.21 eV without RPBE)", "signs": "agree"}, "rates": {"about": "By transition-state theory, at kT/h over the highest in free energy of the top and the two sides, with no tunnelling, diffusion or count of equivalent paths. Where two fragments meet, a constant is per site, and is to be multiplied by both coverages. The adsorbate's atoms vibrate harmonically on a rigid slab, with imaginary modes and those under 50 cm⁻¹ raised to that, which understates the entropy of what is loosely bound.", "°C": [200, 300, 400], "forward": {"rev-vdW-DF2_zero_point_change_to_the_top_eV": -0.02, "rev-vdW-DF2_prefactor_over_the_top_at_300_°C_per_s": "2.6e+13", "log10_rate_constant_per_s": {"rev-vdW-DF2": [-11.8, -7.3, -4.2], "r²SCAN+rVV10": [-15.7, -10.6, -7.0], "optB88-vdW": [-12.7, -8.1, -4.9], "RPBE": [-12.3, -7.8, -4.6], "range": [3.9, 3.3, 2.8], "range_without_RPBE": [3.9, 3.3, 2.8]}}, "backward": {"rev-vdW-DF2_zero_point_change_to_the_top_eV": -0.02, "rev-vdW-DF2_prefactor_over_the_top_at_300_°C_per_s": "2.8e+12", "log10_rate_constant_per_s": {"rev-vdW-DF2": [13.0, 12.9, 12.9], "r²SCAN+rVV10": [11.2, 11.4, 11.6], "optB88-vdW": [12.8, 12.8, 12.8], "RPBE": [11.0, 11.3, 11.5], "range": [2.0, 1.6, 1.4], "range_without_RPBE": [1.8, 1.5, 1.3]}}}, "in_rev-vdW-DF2": {"apart": {"TiI2*": "Ti to 1 N and 4 Ti; I to 1 Ti (×2)", "H*": "H to 1 Ti", "TiI*": "Ti to 1 N and 4 Ti; I to 1 Ti", "HI*": "I to 1 Ti"}, "along_the_path": {"before": {"eV_against_the_top_on_the_structures_mesh": -1.49, "parting_Ti1–I3_Å": 2.81, "forming_I3–H4_Å": 3.47, "bonded": "Ti to 2 N and 2 Ti; I to 1 Ti (×2); H to 1 N"}, "top": {"eV_against_the_top_on_the_structures_mesh": 0.0, "parting_Ti1–I3_Å": 4.37, "forming_I3–H4_Å": 1.66, "bonded": "Ti to 2 N and 2 Ti; I to 1 Ti (×2)"}, "after": {"eV_against_the_top_on_the_structures_mesh": -0.09, "parting_Ti1–I3_Å": 4.29, "forming_I3–H4_Å": 1.67, "bonded": "Ti to 2 N and 2 Ti; I to 1 Ti (×2)"}}, "at_the_top": {"bonds_to_the_slab_Å": {"Ti1–N(s)": [1.98, 2.19], "Ti1–Ti(s)": [2.44, 2.51], "I2–Ti(s)": [3.22], "I3–Ti(s)": [3.29]}, "own_bonds_Å": {"Ti1–I2": 2.78, "I3–H4": 1.66}, "bader_charge_e": 0.3, "bader_charges_e": {"Ti1": 1.0, "I2": -0.65, "I3": -0.06, "H4": 0.01}, "work_function_eV": {"clean": 3.17, "with_it": 3.77}, "d_band_centre_of_the_bonded_atoms_when_clean_eV": 0.79, "largest_move_of_a_slab_atom_Å": 0.22, "wavenumbers_cm-1": "361i 21 25 32 40 42 80 176 215 243 297 1886", "structure_Å": "Ti1 0.00 0.00 1.62; I2 1.36 -1.95 3.07; I3 -1.91 3.62 3.17; H4 -2.22 4.92 2.18; Ti(s) -1.13 -1.21 -0.17; Ti(s) 0.78 1.61 -0.14; N(s) 1.02 -0.58 0.02; N(s) -1.32 0.96 0.15; Ti(s) 1.49 -2.73 -0.06; Ti(s) -1.82 3.11 -0.09"}}, "notes": ["In rev-vdW-DF2 the top lies below the reactants or the products, so the barrier is only the rise to the higher of those."], "run_times": ["a search for a fragment's poses with the learned potential PET-MAD (99 atoms): 290 s on 16 vCPUs (Intel Xeon).", "a search for a step's saddles with the learned potential PET-MAD (100 atoms): 2,637 s on 16 vCPUs (Intel Xeon).", "rev-vdW-DF2 search for a saddle and its ends in our DFT code, with the learned potential PET-MAD choosing the steps, 2 runs (100 atoms): 1,423 to 1,742 s each on 16 vCPUs (Intel Xeon).", "rev-vdW-DF2 relaxation of a slab in our DFT code (96 atoms): 72 s on 16 vCPUs (Intel Xeon).", "rev-vdW-DF2 single point on a slab in our DFT code, with a search for lower electronic states, 3 runs (96 to 100 atoms): 50 to 418 s each on 16 vCPUs (AMD EPYC, Intel Xeon).", "r²SCAN+rVV10 single point on a slab in our DFT code, with a search for lower electronic states, 2 runs (96 to 100 atoms): 131 to 209 s each on 16 vCPUs (AMD EPYC).", "optB88-vdW single point on a slab in our DFT code, with a search for lower electronic states, 2 runs (96 to 100 atoms): 56 to 105 s each on 16 vCPUs (AMD EPYC, Intel Xeon).", "RPBE single point on a slab in our DFT code, with a search for lower electronic states, 2 runs (96 to 100 atoms): 47 to 123 s each on 16 vCPUs (Intel Xeon).", "searches for saddles and their ends with a learned potential, and not DFT (100 atoms): 19 s on one shared H100.", "rev-vdW-DF2 force constants of an adsorbate by finite differences in our DFT code (100 atoms): 371 s on 16 vCPUs (Intel Xeon)."]}